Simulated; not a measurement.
{"formula": "Cd8Te7Se", "space_group": "F-43m", "property": "refractive index and optical absorption", "method": {"name": "r²SCAN+rVV10 by independent particles, moved to HSE06's gap, without excitons, local fields, phonons or spin–orbit coupling", "program": "dft", "known_error": "In our tests on 54 crystals with direct gaps over 1.2 eV, it missed the refractive index measured below the gap by 3% on average, while Abbe numbers were about a quarter too high, and absorption near the edge was often only half the measured."}, "notes": ["The onsets share the error of HSE06's gap. In our tests on 150 semiconductors to which it gave 1 to 4 eV, HSE06 missed the measured gap by 0.3 eV on average, and was up to about 1 eV too narrow in ionic ones.", "The remaining notes are on the crystal's structure and ground state.", "Without spin–orbit coupling, a narrow gap in r²SCAN+rVV10 of a compound of Sb, Te, Hg or Tl can be too wide as well as too narrow.", "With spin–orbit coupling a gap in r²SCAN+rVV10 is usually too narrow, so it needn't be nearer the real one than the gap without."], "caution": "Some of these results are doubtful; see the notes after them.", "values": {"refractive_index_at_long_wavelengths": 2.66, "electronic_permittivity": 7.1, "refractive_index_at_589_nm": 2.91, "abbe_number": null, "onset_of_direct_absorption_at_1_per_μm_eV": 1.42, "onset_above_band_gap_eV": 0.03, "onset_of_direct_absorption_at_10_per_μm_eV": 2.8, "direct_absorption_at_589_nm_per_μm": 4.4, "efficiency_of_an_ideal_solar_cell_0.5_μm_thick_by_direct_absorption_percent": 31.2}, "structure": {"cell": {"a": 12.931}, "sites": [["Cd", "16e", 0.1254, 0.1254, 0.1254], ["Cd", "16e", 0.6201, 0.6201, 0.6201], ["Te", "4a", 0, 0, 0], ["Te", "24g", 0.5011, 0.25, 0.25], ["Se", "4b", 0.5, 0.5, 0.5]], "relaxed_in": "r²SCAN+rVV10", "starting_structure": "an ordered model of a disordered alloy, made by putting other elements into a structure from the Materials Project or the Crystallography Open Database and relaxing it with the learned potential PET-OMat"}, "ground_state": {"method": "r²SCAN+rVV10", "program": "dft", "energy_above_hull_meV_per_atom": 7, "magnetic_order": "none"}, "notes_on_the_results": {"notes": ["Every transition is moved up by 0.41 eV, which makes the least direct gap 1.39 eV, as in HSE06. That is also its band gap.", "The transition across r²SCAN+rVV10's least direct gap, at Γ, is allowed: its Kane energy 2|p|²/m is 8.55 eV, as a mean over polarisations. That is summed over the 3 transitions within about 0.03 eV of the lowest.", "Up to 8 eV, the mean ε₂, smoothed, has peaks of 16 at 5.3 eV and 8.4 at 6.6 eV.", "Light of 589 nm lies above the direct gap, so the index there is the real part of a complex one, which we haven't tested and which can change fast with the wavelength. The index rises by 0.1767 from 656 to 486 nm, for an Abbe number of 10.8, which doesn't count, since the crystal absorbs at or near those wavelengths.", "Sunlight (AM1.5G) offers 33.1 mA/cm² above the band gap of 1.39 eV, of which a film 500 nm thick on a mirror, with no reflection at its front, absorbs 30.9. With only the radiative loss of a perfect absorber with that gap, a film's efficiency would be 31.2%.", "Spin–orbit coupling, which is left out, narrows the band gap by 0.28 eV, and may move the onsets by as much. The absorption at 589 nm could then be much stronger.", "The remaining notes are on the crystal's structure and ground state.", "The ground state's band edges weren't searched for again with spin–orbit coupling, so its gap with that may be too wide."]}, "run_times": {"this_property": ["HSE06 single point with band energies (16 atoms, 3×3×3 k-mesh, bands at 1 k-point): 67 s on 16 vCPUs (AMD EPYC).", "r²SCAN+rVV10 single point with independent-particle optics, 2 runs (16 atoms, 4×4×4 k-mesh): 49 s (1 k-point for the optics, 27 empty bands) and 8.9 min (93 empty bands) on 4 vCPUs (AMD EPYC).", "Together these used 57 vCPU-minutes."]}}